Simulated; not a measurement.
{"formula": "NpCl3", "space_group": "Cmcm", "property": "relaxed structure and formation energy", "method": {"name": "r²SCAN+rVV10", "program": "dft", "known_error": "On compounds of Pa to Cm in our tests, with or without rVV10, it missed over 50 measured formation enthalpies by 0.07 to 0.08 eV per atom and 147 volumes by 2.2% on average."}, "notes": ["A learned potential took the relaxation's first steps, and DFT finished it. No distortion of lower symmetry was looked for, except any that an order of spins or orbitals brings, so the crystal may be unstable against one.", "The values with spin–orbit coupling rest on a further run, with no atom moved and the spins started along c. All the others leave it out. With Pa to Cm we haven't tested the coupling's effect on the formation energy against measurement, and it can differ much between functionals and between programs.", "The hull is built from a list of measured and predicted phases of these elements, in the same method. Most of those were relaxed by a learned potential and then loosely by DFT, which in a few left the potential's cell as it was.", "In our tests the cohesive energies of Th to Cm missed by up to 1 eV per atom.", "A label such as Cl1 counts that element's sites, in the structure's order.", "The formation energy is relative to α-Np and Cl₂ molecules.", "A partly filled 5f shell has several states in r²SCAN, and a calculation can end in one that is up to 0.1 eV per atom above the lowest, with another gap and another ranking of the magnetic orders.", "The moments on neptunium are the spins alone, without the orbital moment, which opposes the spin and is usually as large or larger. The real moments on neptunium, and their order, may be quite different, or they may vanish.", "Neptunium has no stable isotope, so this crystal is radioactive.", "Its gap is called direct or indirect in the zone of the magnetic cell, which is twice as large as the crystal's primitive cell and folds its bands. r²SCAN puts the filled 5f levels of neptunium too high and the empty ones too low, so the real gap may be much wider than r²SCAN's, as it was by 1.5 to 2 eV in our tests of three dioxides.", "With spin–orbit coupling a gap in r²SCAN+rVV10 is usually too narrow, so it needn't be nearer the real one than the gap without.", "r²SCAN+rVV10 can choose the wrong magnetic order, or give one to a crystal that really has none."], "structure": {"cell": {"a": 4.048, "b": 11.371, "c": 8.622}, "sites": [["Np", "4c", 0, 0.2437, 0.25], ["Cl", "4c", 0, 0.5755, 0.25], ["Cl", "8f", 0, 0.1446, 0.564]], "relaxed_in": "r²SCAN+rVV10", "before_relaxation": {"source": "a guess, made by putting other elements into another crystal's structure, and relaxing or resizing it with learned potentials", "space_group": "Cmcm", "cell": {"a": 3.982, "b": 13.152, "c": 8.742}, "sites": [["Np", "4c", 0, 0.2404, 0.25], ["Cl", "4c", 0, 0.5957, 0.25], ["Cl", "8f", 0, 0.1567, 0.5671]]}}, "values": {"formation_energy_eV_per_atom": -2.503, "energy_above_hull_meV_per_atom": 30, "cohesive_energy_eV_per_atom": 4.72, "band_gap_eV": 1.87, "gap_is_direct": true, "least_direct_gap_eV": 1.87, "density_g_per_cm3": 5.75, "volume_Å3_per_atom": 24.8, "magnetic_order": "antiferromagnetic", "kind_of_order_is_decided_in_this_method": true, "net_moment_μB_per_formula_unit": 0.0, "formation_energy_with_spin_orbit_eV_per_atom": -2.442, "band_gap_with_spin_orbit_eV": 1.72, "dimensions_of_bonding": 2, "is_polar": false, "nearest_neighbours_Å": {"Np–Cl": 2.78}, "neighbours": {"Np": "8 Cl (2 at 2.78, 4 at 2.88 and 2 at 2.93 Å) [1 more Cl at 3.77 Å]", "Cl1": "2 Np at 2.78 Å (93° apart)", "Cl2": "3 Np (2 at 2.88 and 1 at 2.93 Å)"}, "lowest_mixture_of_other_formulas": [{"formula": "NpCl4", "space_group": "I4_1/a", "share_of_atoms": 0.833, "formation_energy_eV_per_atom": -2.186, "structure_is_by_analogy": true}, {"formula": "NpCl", "space_group": "R-3m", "share_of_atoms": 0.167, "formation_energy_eV_per_atom": -1.545, "structure_is_from": "Alexandria"}], "energy_above_that_mixture_meV_per_atom": -423}, "measured": ["Measured on NpCl3 (P63/m): density 5.58 g/cm³ (given as specific gravity).", "Measured on NpCl3 (P63/m): density 5.58 g/cm³.", "Measured on NpCl3 (hexagonal, P63/m): formation enthalpy -904 kJ/mol (298 K).", "Measured on NpCl3 (hexagonal, P63/m): formation enthalpy -904 kJ/mol, or -2.34 eV/atom (298 K).", "Measured on NpCl3 (P63/m): volume 25.36 Å³/atom (diffraction)."], "notes_on_the_results": {"notes": ["Through its 8 Cl, Np shares faces with 2 Np, and edges with 4 Np.", "The strongest bonds, judged by their lengths, form layers, and the shortest contact between those is Cl–Cl at 3.47 Å.", "The crystal lies 30 meV per atom above another structure of this formula, a measured one (COD 1536866) in space group P6_3/m. That structure has a formation energy of −2.533 eV per atom and 25.2 Å³ per atom, and is listed with 8 atoms in its primitive cell. On its own mesh of k-points, that structure's gap is 2.0 eV in r²SCAN+rVV10 (a full calculation may find another magnetic order, and a gap that differs by about 1 eV).", "The NpCl₄ in the mixture lies 5 meV per atom below a measured form, which is in space group I4_1/amd (COD 4031207).", "In its magnetic order, a distortion shifts atoms by up to 0.02 Å, which is averaged out in the structure that is given. Before that averaging, Np has 8 Cl at 2.78 to 2.95 Å."]}, "run_times": {"relaxation_and_ground_state": ["The learned potential PET-OMat, first guess at the structure, which DFT may not use (8 atoms): 10 s on 4 vCPUs (AMD EPYC).", "r²SCAN+rVV10 single point, 15 runs (spin-polarised): from 34 s (8 atoms, 48 k-points, light settings) to 1.7 min (16 atoms, 24 k-points, light settings) on 4 vCPUs (Intel Xeon), summing to 15 min.", "r²SCAN+rVV10 single point, 5 runs (spin-polarised, light settings): from 26 s to 61 s (both of those: 16 atoms, 48 k-points) on 16 vCPUs (Intel Xeon), summing to 3.0 min.", "r²SCAN+rVV10 relaxation, 7 runs (spin-polarised): from 42 s (8 atoms, 48 k-points, 2 steps) to 5.9 min (16 atoms, 24 k-points, 10 steps) on 16 vCPUs (Intel Xeon), summing to 20 min.", "r²SCAN+rVV10 single point with band energies, 4 runs (16 atoms, spin-polarised): from 76 s (18 k-points, bands at 13 k-points) to 4.1 min (160 k-points, bands at 118 k-points) on 16 vCPUs (Intel Xeon), summing to 13 min.", "r²SCAN+rVV10+SOC single point with band energies, 2 runs (16 atoms, 18 k-points): 7.9 min (bands at 13 k-points) and 21 min (with a search for the band edges over many further k-points) on 16 vCPUs (Intel Xeon).", "Together these used 18 vCPU-hours."]}}